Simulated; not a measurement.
{"formula": "CsBS3O11", "space_group": "P2_1/c", "property": "band gap", "method": {"name": "HSE06, without phonons or spin–orbit coupling, but for the values that name the coupling", "program": "dft"}, "notes": ["Coordinates of k are in the reciprocal axes of the conventional cell."], "values": {"band_gap_eV": 7.94, "gap_type": "direct", "valence_top_at": "Γ", "conduction_bottom_at": "Γ", "least_direct_gap_eV": 7.94, "band_gap_with_spin_orbit_eV": 7.94}, "structure": {"cell": {"a": 10.475, "b": 11.622, "c": 8.333, "beta": 103.55}, "sites": [["Cs", "4e", 0.2426, 0.132, 0.0592], ["B", "4e", 0.324, 0.7224, 0.9372], ["S", "4e", 0.0751, 0.6539, 0.8037], ["S", "4e", 0.2415, 0.5228, 0.0572], ["S", "4e", 0.4541, 0.6624, 0.7053], ["O", "4e", 0.0424, 0.2177, 0.7064], ["O", "4e", 0.0791, 0.57, 0.6802], ["O", "4e", 0.1019, 0.5921, 0.9827], ["O", "4e", 0.1915, 0.736, 0.8269], ["O", "4e", 0.2411, 0.08, 0.4644], ["O", "4e", 0.2464, 0.5173, 0.2284], ["O", "4e", 0.3406, 0.608, 0.0183], ["O", "4e", 0.3357, 0.6848, 0.5571], ["O", "4e", 0.424, 0.7387, 0.8447], ["O", "4e", 0.4277, 0.2083, 0.8265], ["O", "4e", 0.4479, 0.5434, 0.7446]], "relaxed_in": "r²SCAN", "starting_structure": "a calculated one from the Materials Project"}, "ground_state": {"method": "r²SCAN", "program": "dft", "energy_above_hull_meV_per_atom": 0, "band_gap_eV": 6.7, "magnetic_order": "none"}, "notes_on_the_results": {"notes": ["The valence bands are as high at the zone-boundary point k = (0, 0.5, 0), to within 0.01 eV.", "Spin–orbit coupling doesn't change the gap in r²SCAN on this structure, and so is taken not to change HSE06's."], "on_the_method": {"known_error": "In our tests on 19 crystals other than halides to which it gave over 6 eV, HSE06 missed the measured gap, mostly an edge of absorption, by 0.65 eV on average, and was usually too narrow."}}, "run_times": {"this_property": ["HSE06 single point with band energies (64 atoms, 6 k-points, bands at 6 k-points): 45 s on 32 vCPUs (Intel Xeon).", "r²SCAN+SOC single point with band energies (64 atoms, 12 k-points, with a search for the band edges over many further k-points): 2.0 min on 16 vCPUs (Intel Xeon).", "Together these used 56 vCPU-minutes.", "Of these, the runs added for a study of the band edges with spin–orbit coupling (methods run: r²SCAN+SOC) used 32 vCPU-minutes.", "A calculation may also rest on runs that weren't added for it."]}}